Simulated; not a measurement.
{"formula": "SrAu3Sn3", "space_group": "Pmmn", "property": "orbital make-up of the electronic states", "method": {"name": "r²SCAN, with Löwdin's projections of the states", "program": "our DFT code", "known_error": "In our tests on 61 crystals, our DFT code and VASP agreed within 0.05 eV on a centre and 1 point on a share nine times in ten, but another choice of orbitals often changes a share by 10 to 60% of itself, and typically moves a centre by 0.1 eV, or by 0.3 for an early metal's d and 0.7 for a metal's p."}, "notes": ["Our DFT code projects the states on free atoms' orbitals, made orthogonal by Löwdin's method, and our own script averages over energy, so counts and shares are approximate.", "A shell's centre is the mean energy of the middle 80% of its filled states, over all its element's atoms, and its marks are the means around their 10% and 90% points. Its count includes its share of the bonds, so a formally empty shell has one too.", "Energies are from the Fermi level, and states are counted down to −12 eV, or −17 for Sn 5s and Sn 5p. A shell may have gaps between its marks, so its centre is a mean and needn't be a level. Weight in a distant band can pull a mark far out, and the centre too.", "Densities of states are of both spins, and are converged to about 5%, except beside narrow peaks and in dips. Those at the Fermi level are averaged over about 0.1 eV, so beside a steep edge they take in its tail.", "The rest of the states lies in shells that aren't named, such as most elements' outer s, or in no orbital, as between the atoms. Most metals' empty p shells aren't projected on, so their neighbours' counts and shares take in part of that weight.", "The empty d shell of Sr is projected on for the shares, and not for the counts.", "The d shell of Sr is wide enough to take in part of the neighbours' states, so its weight at the Fermi level can be too high.", "These states are calculated without spin–orbit coupling, which would split Au 5d and Sn 5p."], "structure": {"origin_choice": 2, "cell": {"a": 4.725, "b": 7.505, "c": 9.514}, "sites": [["Sr", "2a", 0.25, 0.25, 0.2177], ["Au", "2b", 0.25, 0.75, 0.4205], ["Au", "4e", 0.25, 0.0314, 0.9127], ["Sn", "2b", 0.25, 0.75, 0.1133], ["Sn", "4e", 0.25, 0.0412, 0.6205]], "relaxed_in": "r²SCAN", "starting_structure": "a calculated one from the Open Quantum Materials Database"}, "values": {"filled_shells": {"Au 5d": {"electrons_per_atom": 9.7, "centre_eV": -5.1, "lower_mark_eV": -6.2, "upper_mark_eV": -3.6}, "Sn 5s": {"electrons_per_atom": 1.7, "centre_eV": -7.35, "lower_mark_eV": -10.1, "upper_mark_eV": -1.9}, "Sn 5p": {"electrons_per_atom": 2.9, "centre_eV": -3.5, "lower_mark_eV": -7.2, "upper_mark_eV": -0.7}}, "states_at_the_fermi_level_per_eV_per_atom": 0.32, "mean_states_per_eV_per_atom_in_ranges_from_the_fermi_level": {"−1.5 to 0 eV": 0.34, "−0.3 to 0 eV": 0.33, "0 to 0.3 eV": 0.28, "0 to 1.5 eV": 0.39}, "shares_at_the_fermi_level_percent": {"Sn 5p": 53, "Sr 4d": 13, "Au 5d": 11, "Sn 5s": 9, "the rest": 15}, "states_at_the_fermi_level_per_eV_per_atom_of_its_element": {"Sr 4d": 0.28, "Au 5d": 0.079, "Sn 5s": 0.067, "Sn 5p": 0.39}}, "ground_state": {"method": "r²SCAN", "program": "our DFT code", "energy_above_hull_meV_per_atom": 26, "magnetic_order": "none"}, "notes_on_the_results": {"notes": ["Within 1.5 eV of the Fermi level the density of states, per eV and atom and averaged over about 0.1 eV, is highest (0.56) at +0.80 eV. Within 1.5 eV of the Fermi level it is lowest (0.24) at +0.45 eV."]}, "run_times": {"this_property": ["Our DFT code, r²SCAN single point with density of states, 2 runs (14 atoms, 160 k-points, 882-point k-mesh for the density of states): 39 to 40 s each on 16 vCPUs (AMD EPYC).", "Of these, the runs added for the analysis of the shells (methods run: r²SCAN) used 10 vCPU-minutes.", "Of these, the runs added for the analysis of the Fermi level (methods run: r²SCAN) used 11 vCPU-minutes.", "A calculation may also rest on runs that weren't added for it."]}}